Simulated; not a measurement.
{"formula": "CeEuAl3O7", "space_group": "Cmm2", "property": "electric field gradients and quadrupole couplings", "method": {"name": "r²SCAN+U (U = 1 eV on Ce)", "program": "dft", "known_error": "In our tests on 74 crystals, none a known magnet or with a U, 83 quadrupole couplings lay typically 10% from the measured ones, but small ones can be far off, and in four salts with nearly degenerate d orbitals Fe's Mössbauer splittings were mostly 1.6 to 3 times too large."}, "notes": ["The gradients are for atoms at rest. Vzz is the tensor's principal value of largest size. A coupling is the size of eQVzz/h, for the isotope's tabulated quadrupole moment Q (Stone, IAEA, INDC(NDS)-0833, 2021). A site's number counts its element's sites in the structure's order.", "Spin–orbit coupling is left out, which can move the gradients at and beside Ce and Eu. In our tests it moved some heavy elements' by next to nothing, and Bi's in Bi₂Se₃ by over half.", "We haven't compared a gradient at Eu with measurement, so the known error doesn't cover it.", "The gradients are those of the magnetic state, whose order, uneven filling of the orbitals or slight distortion can give a site a gradient or an asymmetry that the structure's symmetry forbids. Where it makes a site's atoms differ, the largest is given. An NQR line leaves out the hyperfine field of that order, which would split it.", "The remaining notes are on the crystal's structure and ground state.", "r²SCAN can make the volume of a compound of divalent Eu 5% too small.", "r²SCAN puts europium's filled 4f states too high, so the real gap may be much wider than r²SCAN's.", "r²SCAN+U can choose the wrong magnetic order, or give one to a crystal that really has none."], "caution": "Some of these results are doubtful; see the notes after them.", "structure": {"cell": {"a": 11.076, "b": 11.157, "c": 5.209}, "sites": [["Ce", "4e", 0, 0.164, 0], ["Eu", "4d", 0.339, 0, 0.0186], ["Al", "4c", 0.25, 0.25, 0.5095], ["Al", "4d", 0.1431, 0, 0.4713], ["Al", "4e", 0, 0.3564, 0.5471], ["O", "2a", 0, 0, 0.3269], ["O", "2b", 0, 0.5, 0.6729], ["O", "4d", 0.134, 0, 0.8044], ["O", "4e", 0, 0.3504, 0.215], ["O", "8f", 0.1237, 0.2859, 0.7016], ["O", "8f", 0.2091, 0.1257, 0.3216]], "relaxed_in": "r²SCAN+U (U = 1 eV on Ce)", "starting_structure": "a guess, made by putting other elements into another crystal's structure, and relaxing or resizing it with learned potentials"}, "values": {"sites": {"Ce": {"Vzz_1e21_V_per_m2": null}, "Eu": {"Vzz_1e21_V_per_m2": -15.9, "asymmetry": 0.07, "isotope": "151Eu", "quadrupole_coupling_size_MHz": 348, "highest_NQR_line_MHz": 104}, "Al1": {"Vzz_1e21_V_per_m2": -0.82, "asymmetry": 0.87, "Vzz_axis": "at 39° to its shortest bond (to O)", "isotope": "27Al", "quadrupole_coupling_size_MHz": 2.9, "highest_NQR_line_MHz": 0.783}, "Al2": {"Vzz_1e21_V_per_m2": -1.73, "asymmetry": 0.62, "Vzz_axis": "towards a neighbouring O", "isotope": "27Al", "quadrupole_coupling_size_MHz": 6.15, "highest_NQR_line_MHz": 1.73}, "Al3": {"Vzz_1e21_V_per_m2": -1.7, "asymmetry": 0.5, "Vzz_axis": "towards a neighbouring O", "isotope": "27Al", "quadrupole_coupling_size_MHz": 6.04, "highest_NQR_line_MHz": 1.73}, "O1": {"Vzz_1e21_V_per_m2": -1.07, "asymmetry": 0.46, "isotope": "17O", "quadrupole_coupling_size_MHz": 0.665, "highest_NQR_line_MHz": 0.192}, "O2": {"Vzz_1e21_V_per_m2": 1.37, "asymmetry": 0.64, "isotope": "17O", "quadrupole_coupling_size_MHz": 0.85, "highest_NQR_line_MHz": 0.239}, "O3": {"Vzz_1e21_V_per_m2": 1.9, "asymmetry": 0.45, "isotope": "17O", "quadrupole_coupling_size_MHz": 1.17, "highest_NQR_line_MHz": 0.34}, "O4": {"Vzz_1e21_V_per_m2": 1.47, "asymmetry": 0.1, "isotope": "17O", "quadrupole_coupling_size_MHz": 0.908, "highest_NQR_line_MHz": 0.272}, "O5": {"Vzz_1e21_V_per_m2": -1.7, "asymmetry": 0.96, "isotope": "17O", "quadrupole_coupling_size_MHz": 1.05, "highest_NQR_line_MHz": 0.28}, "O6": {"Vzz_1e21_V_per_m2": -1.93, "asymmetry": 0.69, "isotope": "17O", "quadrupole_coupling_size_MHz": 1.2, "highest_NQR_line_MHz": 0.334}}}, "ground_state": {"method": "r²SCAN+U", "program": "dft", "energy_above_hull_meV_per_atom": 0, "magnetic_order": "ferromagnetic", "kind_of_order_is_decided_in_this_method": false}, "notes_on_the_results": {"notes": ["In 10²¹ V/m², Vzz comes out as −18.2 (asymmetry 0.35) at Ce. That isn't given as a value, since the f shell may be partly filled, and this calculation can't be relied on for which of its orbitals are filled.", "By Löwdin's projections, Al1's p orbital along the axis of Vzz holds 0.41 electrons, and the two across it 0.40 each on average; Al2's p orbital along the axis of Vzz holds 0.44 electrons, and the two across it 0.41 each on average; Al3's p orbital along the axis of Vzz holds 0.44 electrons, and the two across it 0.41 each on average. These counts move charge from anions to cations, so they compare only between sites with like neighbours, and to about 0.03 electron. In our tests an imbalance of under 0.2 electron followed the gradient poorly.", "Where the asymmetry is near 1, Vzz's sign and axis say little.", "The remaining notes are on the crystal's structure and ground state.", "The magnetic order is undecided, since the lowest states are too close to rank with confidence.", "The electrons with a U may settle in several states, and this is the lowest that a search found in this cell."]}, "run_times": {"this_property": ["r²SCAN+U single point with electric field gradients (24 atoms, 128 k-points, spin-polarised): 1.7 min on 16 vCPUs (Intel Xeon).", "r²SCAN+U single point (24 atoms, 128 k-points, spin-polarised): 3.8 min on 16 vCPUs (Intel Xeon).", "Together these used 89 vCPU-minutes."]}}